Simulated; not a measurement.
{"formula": "YTi3", "space_group": "P6_3/mmc", "property": "Bader charges", "method": {"name": "r²SCAN, with Bader's analysis of the density", "program": "our DFT code", "known_error": "In our tests on over 100 crystals, our DFT code's and VASP's mean charges of an element differed by 0.01 e in the median, and by about 0.3 e at most, in perchlorates, where our DFT code's match a calculation with all the electrons."}, "notes": ["A Bader charge is not an oxidation state: in a salt it's usually smaller, and in an alloy it also counts how the atoms share the space.", "Our own script averages the atoms' charges, and gives any maximum of the density on a bond between two like atoms of a non-metal or metalloid to those atoms.", "Electrons between the atoms, as in an electride, count as an atom's unless the density has a maximum there.", "The remaining notes are on the crystal's structure and ground state.", "r²SCAN can give a metal moments that are too large, or that the real one lacks, and can choose the wrong order."], "caution": "The crystal's structure or ground state is in some doubt; see the notes after the results.", "values": {"mean_charges_e": {"Y": 1.12, "Ti": -0.37}, "mean_basin_volumes_Å3": {"Y": 18.1, "Ti": 21.9}}, "structure": {"cell": {"a": 6.355, "c": 4.801}, "sites": [["Y", "2c", "1/3", "2/3", 0.25], ["Ti", "6h", 0.8492, 0.6984, 0.25]], "relaxed_in": "r²SCAN", "starting_structure": "a calculated one from the Open Quantum Materials Database"}, "ground_state": {"method": "r²SCAN", "program": "our DFT code", "energy_above_hull_meV_per_atom": 199, "magnetic_order": "antiferromagnetic"}, "notes_on_the_results": {"notes": ["The remaining notes are on the crystal's structure and ground state.", "In its magnetic order, a distortion strains the crystal by up to 0.4% and shifts atoms by up to 0.04 Å, which is averaged out in the structure that is given."]}, "run_times": {"this_property": ["Our DFT code, r²SCAN single point with Bader charges (16 atoms, 352 k-points, spin-polarised): 59 s on 16 vCPUs (AMD EPYC)."]}}